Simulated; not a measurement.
{"formula": "AgAuI6", "space_group": "P-1", "property": "Mössbauer parameters", "of": {"nucleus": "197Au"}, "method": {"name": "r²SCAN+rVV10", "program": "our DFT code", "known_error": "Those of linear gold(I) were 11 to 38% too small, and those of square-planar gold(III) up to 1.9 mm/s off, most of all where the measured one is near zero."}, "notes": ["Spin–orbit coupling is left out, which can move the gradients at and beside Au and I. In our tests it moved some heavy elements' by next to nothing, and Bi's in Bi₂Se₃ by over half.", "The remaining notes are on the crystal's structure and ground state.", "r²SCAN+rVV10 puts Cu's and Ag's filled d levels too high, so such a compound's gap is typically 1 to 2 eV too narrow, and can close."], "values": {"sites": {"Au": {"isomer_shift_mm_per_s": null, "quadrupole_splitting_mm_per_s": 0.89, "Vzz_1e21_V_per_m2": 8.14, "asymmetry": 0.42, "Vzz_axis": "at 88° to its shortest bond (to I)"}}}, "structure": {"cell": {"a": 4.405, "b": 7.37, "c": 10.091, "alpha": 91.3, "beta": 98.68, "gamma": 93.09}, "sites": [["Ag", "1a", 0, 0, 0], ["Au", "1e", 0.5, 0.5, 0], ["I", "2i", 0.0625, 0.3296, 0.8216], ["I", "2i", 0.3957, 0.1214, 0.587], ["I", "2i", 0.4712, 0.79, 0.8459]], "relaxed_in": "r²SCAN+rVV10", "starting_structure": "a guess, made by putting other elements into another crystal's structure, and relaxing or resizing it with learned potentials"}, "ground_state": {"method": "r²SCAN+rVV10", "program": "our DFT code", "energy_above_hull_meV_per_atom": 36, "magnetic_order": "none"}, "repeats": [{"of": "a Mössbauer calculation", "report": ["Where the record gives no value, any figure that this repeat has for it isn't a value either.", "Mössbauer parameters of ¹⁹⁷Au, by VASP in r²SCAN+rVV10, for the crystal at rest and without moments. Every atom is held where it was in our DFT code's calculation of the quadrupole splitting.", "Au: quadrupole splitting +2.32 mm/s, from Vzz = +21.8 at 89° to its shortest bond (to I) and η = 0.14.", "The isomer shift isn't repeated, since VASP gives no density at a nucleus.", "Vzz is in 10²¹ V/m², and the splitting is for Q = +547 mb.", "Spin–orbit coupling is left out, which can move the gradients at and beside Au and I.", "The number of sites follows from the structure, which the repeat holds, so it isn't checked.", "In our repeats of about 150 crystals, VASP's gradients of over 10²¹ V/m² at Os to Hg differed in size from those of our DFT code by a median 19%, and were the larger four times in five."]}], "notes_on_the_results": {"notes": ["The parameters are for atoms at rest. Velocities are for the γ ray of 77.3 keV. The splitting has the sign of eQVzz, for the ground level's tabulated quadrupole moment Q of +547 mb (Stone, IAEA, INDC(NDS)-0833, 2021).", "At Au the isomer shift comes out as +0.70 mm/s.", "By Löwdin's projections in our DFT code, Au's d orbitals hold 9.53 electrons, and dxy + dx²−y² − (dxz + dyz)/2 − dz² is −0.36, with z along the axis of Vzz. These counts move charge from anions to cations, so they compare only between sites with like neighbours, and to about 0.03 electron. A positive imbalance makes Vzz more positive, but uneven p orbitals, which aren't counted, often outweigh it.", "The isomer shift is against a source in Pt, from the density at the nucleus by a straight line that is fitted to the measured shifts of 12 sites. It misses those by nearly a fifth of their range, so the shift isn't given as a value."]}, "run_times": {"this_property": ["Our DFT code, r²SCAN+rVV10 single point with electric field gradients (8 atoms, 126 k-points): 28 s on 4 vCPUs (Intel Xeon).", "Our DFT code, r²SCAN+rVV10 single point (8 atoms, 126 k-points): 16 s on 16 vCPUs (Intel Xeon).", "Together these used 6.1 vCPU-minutes."]}}